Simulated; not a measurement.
{"formula": "CuAlS2", "space_group": "P-4m2", "property": "electronic permittivity and Born charges", "method": {"name": "HSE06 perturbation theory, with the ions held, on the structure from r²SCAN", "program": "dft", "known_error": "In our tests of HSE06 on 19 crystals without moments, the electronic permittivity was typically 2% from the measured one, and at worst 35% too low."}, "notes": ["The indices and the reflectance, at normal incidence, hold well below the gap and above the vibrations, and the polarisability is by Clausius and Mossotti's relation. A single permittivity is a mean over directions, and the single index and the reflectance follow from the mean electronic permittivity. The principal indices are listed lowest first, and the birefringence is their spread.", "Tensors have x along a and y in the plane of a and b, and a Born tensor is that of the atom at its site's listed position, with a row for each direction of the field.", "The structure's stability wasn't tested in HSE06.", "The remaining notes are on the crystal's structure and ground state.", "r²SCAN puts Cu's and Ag's filled d levels too high, so such a compound's gap is typically 0.6 to 1.1 eV too narrow, and can close."], "structure": {"cell": {"a": 3.709, "c": 5.326}, "sites": [["Cu", "1a", 0, 0, 0], ["Al", "1c", 0.5, 0.5, 0.5], ["S", "2g", 0, 0.5, 0.2529]], "relaxed_in": "r²SCAN", "starting_structure": "a calculated one from the Open Quantum Materials Database"}, "values": {"electronic_permittivity": 5.43, "refractive_index": 2.33, "principal_refractive_indices": [2.313, 2.313, 2.367], "birefringence": 0.054, "reflectance_below_the_gap": 0.16, "electronic_polarisability_Å3_per_formula_unit": 10.4, "electronic_permittivity_tensor": [[5.35, 0, 0], [0, 5.35, 0], [0, 0, 5.6]], "born_charges_e": [{"site": "Cu", "mean": 0.66, "tensor": [[0.65, 0, 0], [0, 0.65, 0], [0, 0, 0.7]]}, {"site": "Al", "mean": 2.66, "tensor": [[2.75, 0, 0], [0, 2.75, 0], [0, 0, 2.49]]}, {"site": "S", "mean": -1.66, "tensor": [[-2.22, 0, 0], [0, -1.18, 0], [0, 0, -1.6]]}]}, "measured": ["Measured on CuAlS2 (chalcopyrite, I-42d): refractive index 2.4."], "ground_state": {"method": "r²SCAN", "program": "dft", "energy_above_hull_meV_per_atom": 13, "magnetic_order": "none"}, "notes_on_the_results": {"notes": ["The field's first k-mesh was too coarse, so HSE06's response is from a finer one.", "The remaining notes are on the crystal's structure and ground state.", "The crystal lies 13 meV per atom above another structure of this formula, a measured one (COD 9009930) in space group I-42d."]}, "run_times": {"this_property": ["HSE06 single point (4 atoms, 64 k-points): 9 s on 16 vCPUs (AMD EPYC).", "HSE06 DFPT permittivity and Born charges with their ground state, 2 runs (4 atoms): 76 s (64 k-points) and 4.4 min (216 k-points) on 16 vCPUs (AMD EPYC).", "Together these used 93 vCPU-minutes."]}}